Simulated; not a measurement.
{"formula": "VSiO(PO4)2", "space_group": "P4/ncc", "property": "vacancy", "of": {"defect": "P vacancy", "charge": 0}, "method": {"name": "r²SCAN+U (U = 1 eV on V) supercell, relaxed in a fixed cell", "program": "dft", "known_error": ""}, "notes": ["Only the neutral defect was calculated, though in a crystal with a gap a charged one may cost less.", "The remaining notes are on the crystal's structure and ground state.", "r²SCAN+U can choose the wrong magnetic order, or give one to a crystal that really has none.", "A U can give moments to a compound with one d electron that really has none, as it does the metal SrVO₃, and VO₂, whose ions really pair."], "caution": "Some of these results are doubtful; see the notes after them.", "structure": {"origin_choice": 2, "cell": {"a": 8.739, "c": 8.151}, "sites": [["V", "4c", 0.25, 0.25, 0.1445], ["Si", "4b", 0.75, 0.25, 0], ["P", "8f", 0.0706, 0.9294, 0.25], ["O", "4c", 0.25, 0.25, 0.4489], ["O", "16g", 0.0886, 0.0963, 0.6902], ["O", "16g", 0.1094, 0.6905, 0.6115]], "relaxed_in": "r²SCAN+U (U = 1 eV on V)", "starting_structure": "a measured one from the Crystallography Open Database"}, "values": {"formation_energy_with_its_atom_put_in_its_element_eV": null, "element_as": null, "change_of_net_moment_muB": null}, "ground_state": {"method": "r²SCAN+U", "program": "dft", "energy_above_hull_meV_per_atom": 6, "magnetic_order": "antiferromagnetic", "kind_of_order_is_decided_in_this_method": false}, "notes_on_the_results": {"notes": ["Those differ slightly, which adds to the error of any difference between the runs, and can by itself fail a check.", "Its energy isn't settled. Of the 56 atoms over 5.1 Å away, it moves 2 by more than the 0.5 Å that is allowed. The largest such move is O's 0.71 Å, so the supercell may be too small for it, or the crystal unstable. In a supercell of 104 atoms that repeats every 11.9 Å, the calculation gave 10.91 eV for the vacancy, against black P (space group Cmce; measured enthalpies usually start from red P or else from white P, which lies higher). The cell's net moment changed by 1.00 μB. A lone vacancy's energy in this crystal may be very different, so nothing here counts as a value. A learned potential (PET-OMat) gave DFT its first guess. Eight further starting structures for DFT had a new bond or two between the vacancy's anions, or one anion moved into the empty site. Those gave no clearly lower form.", "The remaining notes are on the crystal's structure and ground state.", "The magnetic order is undecided, since the lowest states are too close to rank with confidence.", "The gap depends on the order: in r²SCAN+U and on the same k-points, another state, with a net moment of 1.0 μB per formula unit, has a gap that is 0.11 eV narrower."]}, "run_times": {"this_property": ["The learned potential PET-OMat, relaxations of a supercell with a vacancy (103 atoms, 1 defect position): 4.4 min on 16 vCPUs (AMD EPYC).", "r²SCAN+U relaxation in a fixed cell, 10 runs (2×2×2 k-mesh, spin-polarised): from 2.4 min (104 atoms, 10 steps) to 14 min (103 atoms, 29 steps) on 16 vCPUs (AMD EPYC), summing to 79 min.", "r²SCAN+U single point, 7 runs (spin-polarised): from 12 s (52 atoms, 16 k-points) to 2.1 min (103 atoms, 16 k-points) on 16 vCPUs (AMD EPYC), summing to 9.3 min.", "r²SCAN+U relaxation in a fixed cell, 2 runs (103 atoms, 2×2×2 k-mesh, spin-polarised): 36 min (13 steps) and 46 min (16 steps) on 16 vCPUs (AMD EPYC).", "r²SCAN+U single point, 4 runs (103 atoms, spin-polarised): from 4.7 min (2×2×2 k-mesh) to 12 min (16 k-points) on 16 vCPUs (AMD EPYC), summing to 33 min.", "Together these used 56 vCPU-hours.", "Its runs, timed or not, include those on the perfect crystal, but not any shared ones behind its element's energy."]}}